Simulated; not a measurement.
{"material": "amorphous Sc₀.₆Y₀.₄O₁.₅ on 4H-SiC", "family": "amorphous insulators on GaN and silicon carbide", "design": {"channel": "4H-SiC", "host": "Sc", "guest": "Y", "share": 0.4, "nitrogen": 0}, "what": "one periodic stack of amorphous Sc₀.₆Y₀.₄O₁.₅ and 4H-SiC(0001), with two interfaces", "formula": "Sc24Y16C120H24O72Si120", "method": "Quenched from the melt with the learned potential PET-MAD, and partly relaxed in r²SCAN with the channel's inner planes held. The barriers use this stack's line-up, HSE06 edges for the channel, and dielectric-dependent PBE0 edges for the vibrating glass. The channel is two mirrored halves, whose backs are capped with hydrogen and face each other across a gap.", "check_against_measurements": {"summary": "Barriers for holes were compared with 18 photoemission values from three groups, mostly of simple oxides on GaN. A change of insulator within one group's values was 0.63 eV off, against 1.03 eV for predicting no change, but among the metal oxides alone it was hardly better than predicting no change. Barriers for electrons failed the same check (1.6 eV off, no better than no change), and oxynitrides, the interface's own dipole and the other properties are unchecked.", "properties": {"barrier for holes": {"bar": "missed, with an error in a change of 0.63 eV, where 0.5 was allowed and predicting no change gives 1.03", "least_change_taken_as_resolved": "0.65 eV"}}, "failed": {"barrier for electrons": "an error in a change of 1.63 eV, against a bar of 0.50 and 1.60 for predicting no change"}}, "known_limit": "Against 12 measured cases on GaN and SiC, ten of this method's conduction edges were within about 0.8 eV, as often high as low. MgO's was about 3 eV too low, and that of an oxide of Al and Ti 1.5 eV too high. So a change in the barrier for electrons between insulators was no better than predicting none.", "caveats": ["By our own rule, a cell is partly crystallised if its cations' strongest Bragg peak is over half a perfect crystal's. Glassy ones have 0.15 to 0.4 of it, and some lie between.", "The hybrid's gaps of these glasses can miss those of real films by about 2 eV either way. Silica's is 9.9 eV against a measured 8.9 (Afanas'ev and Stesmans, 2000), and MgO's barriers on GaN are 2.3 eV for holes and 0.1 for electrons, against a measured 1.2 and 2.8 (Supardan and colleagues, 2019)."], "quench_ps": 13.8, "partly_crystallised": false, "strongest_bragg_peak_of_the_cations": 0.305, "barriers_ev": {"electrons": 0.574, "holes": 2.098}, "r2scan_gap_at_one_k_point_ev": 2.811, "largest_force_left_ev_angstrom": 0.171, "structure_from_learned_potential": {"lattice_angstrom": [[9.228, 5.328, 0.0], [-9.228, 5.328, 0.0], [0.0, 0.0, 44.623]], "sites_fractional": [["Si", 0.9996, 0.5056, 0.6145], ["Si", 0.1621, 0.8356, 0.6141], ["Si", 0.0052, 0.0086, 0.6138], ["Si", 0.1668, 0.3383, 0.6134], ["Si", 0.3304, 0.6739, 0.6142], ["Si", 0.339, 0.1658, 0.6134], ["Si", 0.4968, 0.5018, 0.6137], ["Si", 0.6654, 0.8318, 0.6152], ["Si", 0.5047, 0.0004, 0.6147], ["Si", 0.6676, 0.3362, 0.6153], ["Si", 0.8315, 0.6682, 0.614], ["Si", 0.832, 0.1671, 0.6141], ["C", 0.1642, 0.6699, 0.5998], ["C", 0.335, 0.9981, 0.6003], ["C", 0.173, 0.1733, 0.6001], ["C", 0.332, 0.5052, 0.6004], ["C", 0.5013, 0.8342, 0.6001], ["C", 0.5017, 0.3365, 0.6002], ["C", 0.6647, 0.6667, 0.6002], ["C", 0.8325, 0.0007, 0.6007], ["C", 0.6674, 0.1698, 0.6003], ["C", 0.8326, 0.502, 0.6005], ["C", 0.9975, 0.8367, 0.5999], ["C", 0.9988, 0.3356, 0.6005], ["Si", 0.1661, 0.6672, 0.5577], ["Si", 0.3336, 0.9993, 0.5579], ["Si", 0.1679, 0.1679, 0.5577], ["Si", 0.3331, 0.501, 0.5577], ["Si", 0.5003, 0.8335, 0.5579], ["Si", 0.5005, 0.334, 0.5578], ["Si", 0.6663, 0.6668, 0.5578], ["Si", 0.8327, 0.9997, 0.558], ["Si", 0.6667, 0.1673, 0.5579], ["Si", 0.8331, 0.5002, 0.558], ["Si", 0.9994, 0.8337, 0.5578], ["Si", 0.9995, 0.3336, 0.5579], ["C", 0.1667, 0.5, 0.5437], ["C", 0.3333, 0.8333, 0.5437], ["C", 0.1667, 1.0, 0.5437], ["C", 0.3333, 0.3333, 0.5437], ["C", 0.5, 0.6667, 0.5437], ["C", 0.5, 0.1667, 0.5437], ["C", 0.6667, 0.5, 0.5437], ["C", 0.8333, 0.8333, 0.5437], ["C", 0.6667, 1.0, 0.5437], ["C", 0.8333, 0.3333, 0.5437], ["C", 0.0, 0.6667, 0.5437], ["C", 0.0, 0.1667, 0.5437], ["Si", 0.1667, 0.5, 0.5013], ["Si", 0.3333, 0.8333, 0.5013], ["Si", 0.1667, 1.0, 0.5013], ["Si", 0.3333, 0.3333, 0.5013], ["Si", 0.5, 0.6667, 0.5013], ["Si", 0.5, 0.1667, 0.5013], ["Si", 0.6667, 0.5, 0.5013], ["Si", 0.8333, 0.8333, 0.5013], ["Si", 0.6667, 1.0, 0.5013], ["Si", 0.8333, 0.3333, 0.5013], ["Si", 0.0, 0.6667, 0.5013], ["Si", 0.0, 0.1667, 0.5013], ["C", 0.1667, 0.6667, 0.4871], ["C", 0.3333, 0.0, 0.4871], ["C", 0.1667, 0.1667, 0.4871], ["C", 0.3333, 0.5, 0.4871], ["C", 0.5, 0.8333, 0.4871], ["C", 0.5, 0.3333, 0.4871], ["C", 0.6667, 0.6667, 0.4871], ["C", 0.8333, 0.0, 0.4871], ["C", 0.6667, 0.1667, 0.4871], ["C", 0.8333, 0.5, 0.4871], ["C", 0.0, 0.8333, 0.4871], ["C", 0.0, 0.3333, 0.4871], ["Si", 0.1667, 0.6667, 0.4448], ["Si", 0.3333, 0.0, 0.4448], ["Si", 0.1667, 0.1667, 0.4448], ["Si", 0.3333, 0.5, 0.4448], ["Si", 0.5, 0.8333, 0.4448], ["Si", 0.5, 0.3333, 0.4448], ["Si", 0.6667, 0.6667, 0.4448], ["Si", 0.8333, 0.0, 0.4448], ["Si", 0.6667, 0.1667, 0.4448], ["Si", 0.8333, 0.5, 0.4448], ["Si", 0.0, 0.8333, 0.4448], ["Si", 0.0, 0.3333, 0.4448], ["C", 1.0, 0.5, 0.4309], ["C", 0.1667, 0.8333, 0.4309], ["C", 0.0, 0.0, 0.4309], ["C", 0.1667, 0.3333, 0.4309], ["C", 0.3333, 0.6667, 0.4309], ["C", 0.3333, 0.1667, 0.4309], ["C", 0.5, 0.5, 0.4309], ["C", 0.6667, 0.8333, 0.4309], ["C", 0.5, 1.0, 0.4309], ["C", 0.6667, 0.3333, 0.4309], ["C", 0.8333, 0.6667, 0.4309], ["C", 0.8333, 0.1667, 0.4309], ["Si", 1.0, 0.5, 0.3884], ["Si", 0.1667, 0.8333, 0.3884], ["Si", 0.0, 0.0, 0.3884], ["Si", 0.1667, 0.3333, 0.3884], ["Si", 0.3333, 0.6667, 0.3884], ["Si", 0.3333, 0.1667, 0.3884], ["Si", 0.5, 0.5, 0.3884], ["Si", 0.6667, 0.8333, 0.3884], ["Si", 0.5, 1.0, 0.3884], ["Si", 0.6667, 0.3333, 0.3884], ["Si", 0.8333, 0.6667, 0.3884], ["Si", 0.8333, 0.1667, 0.3884], ["C", 0.1667, 0.6667, 0.3743], ["C", 0.3333, 0.0, 0.3743], ["C", 0.1667, 0.1667, 0.3743], ["C", 0.3333, 0.5, 0.3743], ["C", 0.5, 0.8333, 0.3743], ["C", 0.5, 0.3333, 0.3743], ["C", 0.6667, 0.6667, 0.3743], ["C", 0.8333, 0.0, 0.3743], ["C", 0.6667, 0.1667, 0.3743], ["C", 0.8333, 0.5, 0.3743], ["C", 0.0, 0.8333, 0.3743], ["C", 0.0, 0.3333, 0.3743], ["H", 0.1667, 0.6667, 0.3503], ["H", 0.3333, 0.0, 0.3503], ["H", 0.1667, 0.1667, 0.3503], ["H", 0.3333, 0.5, 0.3503], ["H", 0.5, 0.8333, 0.3503], ["H", 0.5, 0.3333, 0.3503], ["H", 0.6667, 0.6667, 0.3503], ["H", 0.8333, 0.0, 0.3503], ["H", 0.6667, 0.1667, 0.3503], ["H", 0.8333, 0.5, 0.3503], ["H", 0.0, 0.8333, 0.3503], ["H", 0.0, 0.3333, 0.3503], ["Si", 0.999, 0.4971, 0.9997], ["Si", 0.1655, 0.8311, 0.0003], ["Si", 0.0054, 0.009, 0.0003], ["Si", 0.1696, 0.3364, 0.0], ["Si", 0.3346, 0.6702, 0.9979], ["Si", 0.3338, 0.1595, 0.9998], ["Si", 0.5032, 0.5079, 0.9989], ["Si", 0.6708, 0.836, 0.9999], ["Si", 0.5027, 0.0004, 0.0005], ["Si", 0.6686, 0.3379, 0.9979], ["Si", 0.8307, 0.6665, 0.0006], ["Si", 0.8337, 0.1675, 0.9995], ["C", 0.1666, 0.6653, 0.0136], ["C", 0.3343, 0.9967, 0.0145], ["C", 0.1733, 0.1709, 0.0143], ["C", 0.3355, 0.5044, 0.0132], ["C", 0.5021, 0.8344, 0.0135], ["C", 0.5001, 0.3351, 0.0118], ["C", 0.6665, 0.6687, 0.0148], ["C", 0.835, 0.0029, 0.0141], ["C", 0.6676, 0.1703, 0.0132], ["C", 0.8332, 0.5, 0.0138], ["C", 0.0003, 0.836, 0.0134], ["C", 0.0006, 0.3319, 0.014], ["Si", 0.1669, 0.6663, 0.0561], ["Si", 0.3334, 0.9994, 0.0566], ["Si", 0.1681, 0.1676, 0.0565], ["Si", 0.3339, 0.5012, 0.0559], ["Si", 0.5001, 0.8331, 0.0561], ["Si", 0.5001, 0.3339, 0.0556], ["Si", 0.6662, 0.6669, 0.0566], ["Si", 0.8335, 0.0005, 0.0564], ["Si", 0.667, 0.1678, 0.0561], ["Si", 0.833, 0.4996, 0.0562], ["Si", 0.9999, 0.8338, 0.0562], ["Si", 0.0, 0.3329, 0.0563], ["C", 0.1667, 0.5, 0.0704], ["C", 0.3333, 0.8333, 0.0704], ["C", 0.1667, 1.0, 0.0704], ["C", 0.3333, 0.3333, 0.0704], ["C", 0.5, 0.6667, 0.0704], ["C", 0.5, 0.1667, 0.0704], ["C", 0.6667, 0.5, 0.0704], ["C", 0.8333, 0.8333, 0.0704], ["C", 0.6667, 1.0, 0.0704], ["C", 0.8333, 0.3333, 0.0704], ["C", 0.0, 0.6667, 0.0704], ["C", 0.0, 0.1667, 0.0704], ["Si", 0.1667, 0.5, 0.1129], ["Si", 0.3333, 0.8333, 0.1129], ["Si", 0.1667, 1.0, 0.1129], ["Si", 0.3333, 0.3333, 0.1129], ["Si", 0.5, 0.6667, 0.1129], ["Si", 0.5, 0.1667, 0.1129], ["Si", 0.6667, 0.5, 0.1129], ["Si", 0.8333, 0.8333, 0.1129], ["Si", 0.6667, 1.0, 0.1129], ["Si", 0.8333, 0.3333, 0.1129], ["Si", 0.0, 0.6667, 0.1129], ["Si", 0.0, 0.1667, 0.1129], ["C", 0.1667, 0.6667, 0.127], ["C", 0.3333, 0.0, 0.127], ["C", 0.1667, 0.1667, 0.127], ["C", 0.3333, 0.5, 0.127], ["C", 0.5, 0.8333, 0.127], ["C", 0.5, 0.3333, 0.127], ["C", 0.6667, 0.6667, 0.127], ["C", 0.8333, 0.0, 0.127], ["C", 0.6667, 0.1667, 0.127], ["C", 0.8333, 0.5, 0.127], ["C", 0.0, 0.8333, 0.127], ["C", 0.0, 0.3333, 0.127], ["Si", 0.1667, 0.6667, 0.1693], ["Si", 0.3333, 0.0, 0.1693], ["Si", 0.1667, 0.1667, 0.1693], ["Si", 0.3333, 0.5, 0.1693], ["Si", 0.5, 0.8333, 0.1693], ["Si", 0.5, 0.3333, 0.1693], ["Si", 0.6667, 0.6667, 0.1693], ["Si", 0.8333, 0.0, 0.1693], ["Si", 0.6667, 0.1667, 0.1693], ["Si", 0.8333, 0.5, 0.1693], ["Si", 0.0, 0.8333, 0.1693], ["Si", 0.0, 0.3333, 0.1693], ["C", 1.0, 0.5, 0.1833], ["C", 0.1667, 0.8333, 0.1833], ["C", 0.0, 0.0, 0.1833], ["C", 0.1667, 0.3333, 0.1833], ["C", 0.3333, 0.6667, 0.1833], ["C", 0.3333, 0.1667, 0.1833], ["C", 0.5, 0.5, 0.1833], ["C", 0.6667, 0.8333, 0.1833], ["C", 0.5, 1.0, 0.1833], ["C", 0.6667, 0.3333, 0.1833], ["C", 0.8333, 0.6667, 0.1833], ["C", 0.8333, 0.1667, 0.1833], ["Si", 1.0, 0.5, 0.2257], ["Si", 0.1667, 0.8333, 0.2257], ["Si", 0.0, 0.0, 0.2257], ["Si", 0.1667, 0.3333, 0.2257], ["Si", 0.3333, 0.6667, 0.2257], ["Si", 0.3333, 0.1667, 0.2257], ["Si", 0.5, 0.5, 0.2257], ["Si", 0.6667, 0.8333, 0.2257], ["Si", 0.5, 1.0, 0.2257], ["Si", 0.6667, 0.3333, 0.2257], ["Si", 0.8333, 0.6667, 0.2257], ["Si", 0.8333, 0.1667, 0.2257], ["C", 0.1667, 0.6667, 0.2398], ["C", 0.3333, 0.0, 0.2398], ["C", 0.1667, 0.1667, 0.2398], ["C", 0.3333, 0.5, 0.2398], ["C", 0.5, 0.8333, 0.2398], ["C", 0.5, 0.3333, 0.2398], ["C", 0.6667, 0.6667, 0.2398], ["C", 0.8333, 0.0, 0.2398], ["C", 0.6667, 0.1667, 0.2398], ["C", 0.8333, 0.5, 0.2398], ["C", 0.0, 0.8333, 0.2398], ["C", 0.0, 0.3333, 0.2398], ["H", 0.1667, 0.6667, 0.2638], ["H", 0.3333, 0.0, 0.2638], ["H", 0.1667, 0.1667, 0.2638], ["H", 0.3333, 0.5, 0.2638], ["H", 0.5, 0.8333, 0.2638], ["H", 0.5, 0.3333, 0.2638], ["H", 0.6667, 0.6667, 0.2638], ["H", 0.8333, 0.0, 0.2638], ["H", 0.6667, 0.1667, 0.2638], ["H", 0.8333, 0.5, 0.2638], ["H", 0.0, 0.8333, 0.2638], ["H", 0.0, 0.3333, 0.2638], ["O", 0.1738, 0.3382, 0.9633], ["O", 0.7797, 0.4657, 0.8853], ["O", 1.0, 0.5065, 0.6514], ["Y", 0.8755, 0.8653, 0.9349], ["O", 0.5093, 0.3026, 0.7052], ["O", 0.666, 0.387, 0.8113], ["O", 0.6681, 0.3407, 0.9599], ["Sc", 0.4857, 0.9335, 0.7385], ["O", 0.2103, 0.1667, 0.7175], ["O", 0.2482, 0.7983, 0.9057], ["O", 0.4942, 0.0966, 0.905], ["O", 0.8895, 0.1739, 0.7732], ["Y", 0.0119, 0.127, 0.7399], ["O", 0.9491, 0.7057, 0.918], ["O", 0.17, 0.8278, 0.9635], ["O", 0.9186, 0.4953, 0.7544], ["O", 0.8218, 0.6644, 0.6509], ["O", 0.3238, 0.6897, 0.6506], ["O", 0.4839, 0.5003, 0.651], ["Y", 0.3141, 0.7774, 0.7999], ["O", 0.0146, 0.0338, 0.9645], ["Sc", 0.1035, 0.1109, 0.8709], ["Sc", 0.241, 0.6411, 0.8748], ["O", 0.8353, 0.1689, 0.6516], ["O", 0.761, 0.6823, 0.716], ["Y", 0.9254, 0.7048, 0.871], ["Sc", 0.6151, 0.7182, 0.7451], ["O", 0.5381, 0.1238, 0.8441], ["O", 0.8049, 0.7735, 0.8428], ["Sc", 0.6273, 0.0367, 0.8757], ["Sc", 0.5171, 0.1496, 0.68], ["O", 0.0305, 0.5982, 0.8488], ["Y", 0.6769, 0.6013, 0.8079], ["O", 0.199, 0.2846, 0.9016], ["Sc", 0.7048, 0.9901, 0.6816], ["O", 0.8124, 0.6594, 0.9647], ["Y", 0.9401, 0.8555, 0.6801], ["O", 0.5425, 0.5355, 0.8481], ["Sc", 0.9177, 0.3973, 0.8718], ["O", 0.5973, 0.0936, 0.7742], ["O", 0.5132, 0.8114, 0.7729], ["Y", 0.5696, 0.3306, 0.8636], ["Sc", 0.3219, 0.9848, 0.8569], ["O", 0.5086, 0.0063, 0.963], ["Y", 0.7792, 0.2629, 0.746], ["O", 0.3295, 0.2134, 0.8576], ["Sc", 0.9935, 0.3451, 0.6723], ["O", 0.9226, 0.6858, 0.7986], ["O", 0.0237, 0.0301, 0.6496], ["Sc", 0.3859, 0.3579, 0.7457], ["O", 0.1079, 0.9264, 0.8612], ["O", 0.9942, 0.4879, 0.9634], ["O", 0.6604, 0.9266, 0.8435], ["Sc", 0.2466, 0.0099, 0.7391], ["O", 0.1635, 0.3468, 0.6511], ["O", 0.9489, 0.0396, 0.9017], ["O", 0.8254, 0.1685, 0.9624], ["Y", 0.2996, 0.2856, 0.6779], ["Sc", 0.1273, 0.4971, 0.7439], ["Sc", 0.63, 0.7507, 0.8697], ["O", 0.6542, 0.1154, 0.7096], ["O", 0.2367, 0.6196, 0.7082], ["Sc", 0.5115, 0.7179, 0.9332], ["O", 0.4278, 0.4951, 0.7077], ["O", 0.8679, 0.9953, 0.7042], ["O", 0.0331, 0.1116, 0.8277], ["O", 0.3874, 0.19, 0.7653], ["Sc", 0.3404, 0.9615, 0.9356], ["O", 0.541, 0.5325, 0.7668], ["Y", 0.7194, 0.9805, 0.7981], ["O", 0.358, 0.1618, 0.65], ["Sc", 0.9354, 0.5063, 0.8065], ["O", 0.3327, 0.1354, 0.9626], ["O", 0.2173, 0.4599, 0.8475], ["O", 0.5508, 0.8177, 0.7104], ["Y", 0.004, 0.2509, 0.9274], ["Sc", 0.4237, 0.6487, 0.6837], ["Y", 0.6493, 0.5064, 0.6829], ["O", 0.0612, 0.9586, 0.7617], ["O", 0.0722, 0.4843, 0.9034], ["Sc", 0.4944, 0.1691, 0.8], ["O", 0.4063, 0.6159, 0.8928], ["Sc", 0.218, 0.781, 0.6859], ["O", 0.1965, 0.3561, 0.7604], ["Y", 0.0422, 0.924, 0.8114], ["O", 0.1452, 0.8346, 0.6504], ["O", 0.2892, 0.8582, 0.757], ["Y", 0.3452, 0.3166, 0.9389], ["Y", 0.0961, 0.3268, 0.8096], ["O", 0.1388, 0.5541, 0.7896], ["O", 0.2833, 0.9745, 0.8121], ["O", 0.601, 0.8853, 0.9039], ["Sc", 0.088, 0.6481, 0.9342], ["O", 0.6626, 0.3363, 0.6522], ["O", 0.6949, 0.6931, 0.9076], ["Y", 0.9273, 0.7152, 0.7491], ["O", 0.5114, 0.3992, 0.9057], ["O", 0.0756, 0.8121, 0.711], ["Sc", 0.6654, 0.1739, 0.9372], ["O", 0.7708, 0.8183, 0.7759], ["O", 0.7967, 0.2118, 0.8991], ["Sc", 0.7072, 0.5269, 0.9278], ["O", 0.3656, 0.9732, 0.7044], ["O", 0.9835, 0.3212, 0.717], ["O", 0.678, 0.835, 0.9631], ["O", 0.3518, 0.813, 0.8482], ["O", 0.5273, 0.0052, 0.6511], ["O", 0.9045, 0.3258, 0.8286], ["Sc", 0.3545, 0.4277, 0.8718], ["O", 0.3427, 0.6817, 0.9611], ["O", 0.5072, 0.5193, 0.9614], ["O", 0.6607, 0.8243, 0.6523]]}, "structure_after_r2scan": {"lattice_angstrom": [[9.228, 5.328, 0.0], [-9.228, 5.328, 0.0], [0.0, 0.0, 44.623]], "sites_fractional": [["Si", 0.9998, 0.5064, 0.6144], ["Si", 0.1628, 0.8338, 0.6139], ["Si", 0.0012, 0.0014, 0.6145], ["Si", 0.1663, 0.3392, 0.6142], ["Si", 0.3308, 0.671, 0.6148], ["Si", 0.3421, 0.1662, 0.6144], ["Si", 0.496, 0.5023, 0.6142], ["Si", 0.6695, 0.8309, 0.6143], ["Si", 0.5062, 0.998, 0.6143], ["Si", 0.6664, 0.3304, 0.6155], ["Si", 0.8249, 0.6581, 0.6143], ["Si", 0.8338, 0.167, 0.6143], ["C", 0.1657, 0.6693, 0.5998], ["C", 0.336, 0.9983, 0.6007], ["C", 0.1714, 0.1703, 0.602], ["C", 0.3307, 0.503, 0.6003], ["C", 0.5017, 0.8313, 0.6004], ["C", 0.5018, 0.3358, 0.6007], ["C", 0.664, 0.6644, 0.5996], ["C", 0.8349, 0.0014, 0.6004], ["C", 0.668, 0.1667, 0.6001], ["C", 0.8313, 0.4971, 0.6002], ["C", 0.9947, 0.8314, 0.6006], ["C", 0.9994, 0.336, 0.6008], ["Si", 0.1664, 0.667, 0.5577], ["Si", 0.3341, 0.9996, 0.558], ["Si", 0.1679, 0.1676, 0.5583], ["Si", 0.3328, 0.5007, 0.5578], ["Si", 0.5002, 0.8327, 0.558], ["Si", 0.5006, 0.334, 0.5581], ["Si", 0.6661, 0.6662, 0.5577], ["Si", 0.8333, 1.0, 0.5579], ["Si", 0.667, 0.1668, 0.5579], ["Si", 0.8327, 0.4992, 0.5579], ["Si", 0.9982, 0.8324, 0.558], ["Si", 0.9996, 0.3339, 0.558], ["C", 0.1667, 0.5, 0.5437], ["C", 0.3333, 0.8333, 0.5437], ["C", 0.1667, 1.0, 0.5437], ["C", 0.3333, 0.3333, 0.5437], ["C", 0.5, 0.6667, 0.5437], ["C", 0.5, 0.1667, 0.5437], ["C", 0.6667, 0.5, 0.5437], ["C", 0.8333, 0.8333, 0.5437], ["C", 0.6667, 1.0, 0.5437], ["C", 0.8333, 0.3333, 0.5437], ["C", 0.0, 0.6667, 0.5437], ["C", 0.0, 0.1667, 0.5437], ["Si", 0.1667, 0.5, 0.5013], ["Si", 0.3333, 0.8333, 0.5013], ["Si", 0.1667, 1.0, 0.5013], ["Si", 0.3333, 0.3333, 0.5013], ["Si", 0.5, 0.6667, 0.5013], ["Si", 0.5, 0.1667, 0.5013], ["Si", 0.6667, 0.5, 0.5013], ["Si", 0.8333, 0.8333, 0.5013], ["Si", 0.6667, 1.0, 0.5013], ["Si", 0.8333, 0.3333, 0.5013], ["Si", 0.0, 0.6667, 0.5013], ["Si", 0.0, 0.1667, 0.5013], ["C", 0.1667, 0.6667, 0.4871], ["C", 0.3333, 0.0, 0.4871], ["C", 0.1667, 0.1667, 0.4871], ["C", 0.3333, 0.5, 0.4871], ["C", 0.5, 0.8333, 0.4871], ["C", 0.5, 0.3333, 0.4871], ["C", 0.6667, 0.6667, 0.4871], ["C", 0.8333, 0.0, 0.4871], ["C", 0.6667, 0.1667, 0.4871], ["C", 0.8333, 0.5, 0.4871], ["C", 0.0, 0.8333, 0.4871], ["C", 0.0, 0.3333, 0.4871], ["Si", 0.1667, 0.6667, 0.4448], ["Si", 0.3333, 0.0, 0.4448], ["Si", 0.1667, 0.1667, 0.4448], ["Si", 0.3333, 0.5, 0.4448], ["Si", 0.5, 0.8333, 0.4448], ["Si", 0.5, 0.3333, 0.4448], ["Si", 0.6667, 0.6667, 0.4448], ["Si", 0.8333, 0.0, 0.4448], ["Si", 0.6667, 0.1667, 0.4448], ["Si", 0.8333, 0.5, 0.4448], ["Si", 0.0, 0.8333, 0.4448], ["Si", 0.0, 0.3333, 0.4448], ["C", 1.0, 0.5, 0.4309], ["C", 0.1667, 0.8333, 0.4309], ["C", 0.0, 0.0, 0.4309], ["C", 0.1667, 0.3333, 0.4309], ["C", 0.3333, 0.6667, 0.4309], ["C", 0.3333, 0.1667, 0.4309], ["C", 0.5, 0.5, 0.4309], ["C", 0.6667, 0.8333, 0.4309], ["C", 0.5, 1.0, 0.4309], ["C", 0.6667, 0.3333, 0.4309], ["C", 0.8333, 0.6667, 0.4309], ["C", 0.8333, 0.1667, 0.4309], ["Si", 1.0, 0.5, 0.3884], ["Si", 0.1667, 0.8333, 0.3884], ["Si", 0.0, 0.0, 0.3884], ["Si", 0.1667, 0.3333, 0.3884], ["Si", 0.3333, 0.6667, 0.3884], ["Si", 0.3333, 0.1667, 0.3884], ["Si", 0.5, 0.5, 0.3884], ["Si", 0.6667, 0.8333, 0.3884], ["Si", 0.5, 1.0, 0.3884], ["Si", 0.6667, 0.3333, 0.3884], ["Si", 0.8333, 0.6667, 0.3884], ["Si", 0.8333, 0.1667, 0.3884], ["C", 0.1667, 0.6667, 0.3743], ["C", 0.3333, 0.0, 0.3743], ["C", 0.1667, 0.1667, 0.3743], ["C", 0.3333, 0.5, 0.3743], ["C", 0.5, 0.8333, 0.3743], ["C", 0.5, 0.3333, 0.3743], ["C", 0.6667, 0.6667, 0.3743], ["C", 0.8333, 0.0, 0.3743], ["C", 0.6667, 0.1667, 0.3743], ["C", 0.8333, 0.5, 0.3743], ["C", 0.0, 0.8333, 0.3743], ["C", 0.0, 0.3333, 0.3743], ["H", 0.1667, 0.6667, 0.3503], ["H", 0.3333, 0.0, 0.3503], ["H", 0.1667, 0.1667, 0.3503], ["H", 0.3333, 0.5, 0.3503], ["H", 0.5, 0.8333, 0.3503], ["H", 0.5, 0.3333, 0.3503], ["H", 0.6667, 0.6667, 0.3503], ["H", 0.8333, 0.0, 0.3503], ["H", 0.6667, 0.1667, 0.3503], ["H", 0.8333, 0.5, 0.3503], ["H", 0.0, 0.8333, 0.3503], ["H", 0.0, 0.3333, 0.3503], ["Si", 0.9974, 0.4967, 0.0005], ["Si", 0.1658, 0.8306, 0.9996], ["Si", 0.0014, 0.0053, 0.9998], ["Si", 0.166, 0.3331, 0.9996], ["Si", 0.3323, 0.6673, 0.9982], ["Si", 0.3324, 0.1586, 0.9991], ["Si", 0.5014, 0.5049, 0.9994], ["Si", 0.6697, 0.8327, 0.9995], ["Si", 0.5023, 0.9989, 0.0002], ["Si", 0.6672, 0.3345, 0.9988], ["Si", 0.8268, 0.6594, 0.001], ["Si", 0.8327, 0.1661, 0.0004], ["C", 0.1661, 0.6653, 0.0137], ["C", 0.3338, 0.9962, 0.014], ["C", 0.17, 0.1672, 0.0137], ["C", 0.3329, 0.5012, 0.0131], ["C", 0.5012, 0.8323, 0.0131], ["C", 0.4986, 0.3329, 0.012], ["C", 0.6653, 0.6664, 0.015], ["C", 0.8332, 0.0003, 0.0141], ["C", 0.6662, 0.1677, 0.0136], ["C", 0.8313, 0.4966, 0.0147], ["C", 0.9983, 0.8328, 0.0125], ["C", 0.9997, 0.3312, 0.0142], ["Si", 0.1669, 0.6664, 0.0561], ["Si", 0.3333, 0.9992, 0.0563], ["Si", 0.1675, 0.1669, 0.0561], ["Si", 0.3332, 0.5005, 0.0559], ["Si", 0.5001, 0.8328, 0.0559], ["Si", 0.4997, 0.3334, 0.0556], ["Si", 0.6659, 0.6666, 0.0567], ["Si", 0.8331, 0.9999, 0.0563], ["Si", 0.6667, 0.1672, 0.0562], ["Si", 0.8325, 0.4989, 0.0565], ["Si", 0.9996, 0.8332, 0.0558], ["Si", 0.0, 0.3328, 0.0564], ["C", 0.1667, 0.5, 0.0704], ["C", 0.3333, 0.8333, 0.0704], ["C", 0.1667, 1.0, 0.0704], ["C", 0.3333, 0.3333, 0.0704], ["C", 0.5, 0.6667, 0.0704], ["C", 0.5, 0.1667, 0.0704], ["C", 0.6667, 0.5, 0.0704], ["C", 0.8333, 0.8333, 0.0704], ["C", 0.6667, 1.0, 0.0704], ["C", 0.8333, 0.3333, 0.0704], ["C", 0.0, 0.6667, 0.0704], ["C", 0.0, 0.1667, 0.0704], ["Si", 0.1667, 0.5, 0.1129], ["Si", 0.3333, 0.8333, 0.1129], ["Si", 0.1667, 1.0, 0.1129], ["Si", 0.3333, 0.3333, 0.1129], ["Si", 0.5, 0.6667, 0.1129], ["Si", 0.5, 0.1667, 0.1129], ["Si", 0.6667, 0.5, 0.1129], ["Si", 0.8333, 0.8333, 0.1129], ["Si", 0.6667, 1.0, 0.1129], ["Si", 0.8333, 0.3333, 0.1129], ["Si", 0.0, 0.6667, 0.1129], ["Si", 0.0, 0.1667, 0.1129], ["C", 0.1667, 0.6667, 0.127], ["C", 0.3333, 0.0, 0.127], ["C", 0.1667, 0.1667, 0.127], ["C", 0.3333, 0.5, 0.127], ["C", 0.5, 0.8333, 0.127], ["C", 0.5, 0.3333, 0.127], ["C", 0.6667, 0.6667, 0.127], ["C", 0.8333, 0.0, 0.127], ["C", 0.6667, 0.1667, 0.127], ["C", 0.8333, 0.5, 0.127], ["C", 0.0, 0.8333, 0.127], ["C", 0.0, 0.3333, 0.127], ["Si", 0.1667, 0.6667, 0.1693], ["Si", 0.3333, 0.0, 0.1693], ["Si", 0.1667, 0.1667, 0.1693], ["Si", 0.3333, 0.5, 0.1693], ["Si", 0.5, 0.8333, 0.1693], ["Si", 0.5, 0.3333, 0.1693], ["Si", 0.6667, 0.6667, 0.1693], ["Si", 0.8333, 0.0, 0.1693], ["Si", 0.6667, 0.1667, 0.1693], ["Si", 0.8333, 0.5, 0.1693], ["Si", 0.0, 0.8333, 0.1693], ["Si", 0.0, 0.3333, 0.1693], ["C", 1.0, 0.5, 0.1833], ["C", 0.1667, 0.8333, 0.1833], ["C", 0.0, 0.0, 0.1833], ["C", 0.1667, 0.3333, 0.1833], ["C", 0.3333, 0.6667, 0.1833], ["C", 0.3333, 0.1667, 0.1833], ["C", 0.5, 0.5, 0.1833], ["C", 0.6667, 0.8333, 0.1833], ["C", 0.5, 1.0, 0.1833], ["C", 0.6667, 0.3333, 0.1833], ["C", 0.8333, 0.6667, 0.1833], ["C", 0.8333, 0.1667, 0.1833], ["Si", 1.0, 0.5, 0.2257], ["Si", 0.1667, 0.8333, 0.2257], ["Si", 0.0, 0.0, 0.2257], ["Si", 0.1667, 0.3333, 0.2257], ["Si", 0.3333, 0.6667, 0.2257], ["Si", 0.3333, 0.1667, 0.2257], ["Si", 0.5, 0.5, 0.2257], ["Si", 0.6667, 0.8333, 0.2257], ["Si", 0.5, 1.0, 0.2257], ["Si", 0.6667, 0.3333, 0.2257], ["Si", 0.8333, 0.6667, 0.2257], ["Si", 0.8333, 0.1667, 0.2257], ["C", 0.1667, 0.6667, 0.2398], ["C", 0.3333, 0.0, 0.2398], ["C", 0.1667, 0.1667, 0.2398], ["C", 0.3333, 0.5, 0.2398], ["C", 0.5, 0.8333, 0.2398], ["C", 0.5, 0.3333, 0.2398], ["C", 0.6667, 0.6667, 0.2398], ["C", 0.8333, 0.0, 0.2398], ["C", 0.6667, 0.1667, 0.2398], ["C", 0.8333, 0.5, 0.2398], ["C", 0.0, 0.8333, 0.2398], ["C", 0.0, 0.3333, 0.2398], ["H", 0.1667, 0.6667, 0.2638], ["H", 0.3333, 0.0, 0.2638], ["H", 0.1667, 0.1667, 0.2638], ["H", 0.3333, 0.5, 0.2638], ["H", 0.5, 0.8333, 0.2638], ["H", 0.5, 0.3333, 0.2638], ["H", 0.6667, 0.6667, 0.2638], ["H", 0.8333, 0.0, 0.2638], ["H", 0.6667, 0.1667, 0.2638], ["H", 0.8333, 0.5, 0.2638], ["H", 0.0, 0.8333, 0.2638], ["H", 0.0, 0.3333, 0.2638], ["O", 0.1653, 0.3278, 0.9629], ["O", 0.7686, 0.4218, 0.8897], ["O", 0.004, 0.5173, 0.6515], ["Y", 0.8759, 0.8316, 0.936], ["O", 0.5639, 0.2689, 0.7124], ["O", 0.6322, 0.3426, 0.8151], ["O", 0.666, 0.3323, 0.9609], ["Sc", 0.435, 0.8641, 0.7361], ["O", 0.1639, 0.1038, 0.7186], ["O", 0.2606, 0.7991, 0.903], ["O", 0.5117, 0.095, 0.9052], ["O", 0.8444, 0.1317, 0.7747], ["Y", 0.9619, 0.067, 0.7436], ["O", 0.9504, 0.6801, 0.9194], ["O", 0.1756, 0.831, 0.9626], ["O", 0.8732, 0.4391, 0.7525], ["O", 0.7992, 0.6334, 0.6506], ["O", 0.319, 0.6755, 0.6515], ["O", 0.4804, 0.5049, 0.6509], ["Y", 0.2604, 0.7082, 0.7976], ["O", 0.0015, 0.0229, 0.9633], ["Sc", 0.0972, 0.0703, 0.8694], ["Sc", 0.2453, 0.6009, 0.8781], ["O", 0.8422, 0.1698, 0.6518], ["O", 0.7193, 0.6353, 0.7157], ["Y", 0.9073, 0.6644, 0.873], ["Sc", 0.5789, 0.6731, 0.7452], ["O", 0.5073, 0.0598, 0.8448], ["O", 0.7906, 0.7263, 0.8424], ["Sc", 0.6369, 0.013, 0.8756], ["Sc", 0.4865, 0.1045, 0.6823], ["O", 0.9863, 0.551, 0.8458], ["Y", 0.6404, 0.5575, 0.8073], ["O", 0.1876, 0.2391, 0.9017], ["Sc", 0.705, 0.9877, 0.6779], ["O", 0.801, 0.638, 0.9653], ["Y", 0.8898, 0.8144, 0.6805], ["O", 0.5063, 0.5319, 0.8453], ["Sc", 0.9214, 0.37, 0.8734], ["O", 0.5437, 0.0437, 0.7733], ["O", 0.4667, 0.7603, 0.7728], ["Y", 0.5551, 0.27, 0.8669], ["Sc", 0.2976, 0.9073, 0.8571], ["O", 0.5105, 0.0069, 0.9627], ["Y", 0.7085, 0.2135, 0.7419], ["O", 0.325, 0.1913, 0.855], ["Sc", 0.9918, 0.3563, 0.6752], ["O", 0.8778, 0.6275, 0.7958], ["O", 0.0119, 0.0106, 0.6514], ["Sc", 0.3347, 0.3027, 0.7459], ["O", 0.0936, 0.8822, 0.8611], ["O", 0.9908, 0.4923, 0.9646], ["O", 0.6637, 0.8995, 0.8439], ["Sc", 0.2035, 0.9525, 0.7396], ["O", 0.1602, 0.3491, 0.6524], ["O", 0.9386, 0.992, 0.9003], ["O", 0.8256, 0.1648, 0.9635], ["Y", 0.204, 0.1903, 0.6753], ["Sc", 0.0613, 0.425, 0.744], ["Sc", 0.625, 0.7215, 0.8689], ["O", 0.6042, 0.0348, 0.7103], ["O", 0.1557, 0.5246, 0.703], ["Sc", 0.506, 0.6976, 0.9347], ["O", 0.3697, 0.3921, 0.7031], ["O", 0.8262, 0.9476, 0.7064], ["O", 0.024, 0.0689, 0.8273], ["O", 0.3381, 0.1358, 0.7662], ["Sc", 0.3464, 0.9651, 0.9348], ["O", 0.4968, 0.4836, 0.7657], ["Y", 0.6664, 0.9394, 0.7972], ["O", 0.3593, 0.162, 0.6518], ["Sc", 0.8775, 0.4428, 0.8076], ["O", 0.3325, 0.1386, 0.9618], ["O", 0.1743, 0.4054, 0.8521], ["O", 0.4722, 0.7203, 0.7118], ["Y", 0.991, 0.1855, 0.9293], ["Sc", 0.3564, 0.5597, 0.6827], ["Y", 0.6099, 0.4538, 0.6827], ["O", 0.0183, 0.8975, 0.762], ["O", 0.0729, 0.4838, 0.9043], ["Sc", 0.4424, 0.1119, 0.8014], ["O", 0.3858, 0.5587, 0.8995], ["Sc", 0.1712, 0.7267, 0.6825], ["O", 0.1476, 0.2971, 0.7601], ["Y", 0.002, 0.8639, 0.8118], ["O", 0.1493, 0.8334, 0.6501], ["O", 0.2294, 0.7804, 0.7536], ["Y", 0.3436, 0.3217, 0.938], ["Y", 0.0512, 0.2742, 0.8113], ["O", 0.0819, 0.4843, 0.7897], ["O", 0.2506, 0.9124, 0.8116], ["O", 0.5776, 0.846, 0.9013], ["Sc", 0.1027, 0.6401, 0.9351], ["O", 0.6561, 0.3172, 0.6521], ["O", 0.6985, 0.6681, 0.9067], ["Y", 0.8905, 0.6567, 0.7469], ["O", 0.5047, 0.3736, 0.9041], ["O", 0.03, 0.7576, 0.7079], ["Sc", 0.6759, 0.1744, 0.9371], ["O", 0.7286, 0.7804, 0.777], ["O", 0.8059, 0.1809, 0.9006], ["Sc", 0.7048, 0.4996, 0.9279], ["O", 0.3242, 0.9271, 0.7037], ["O", 0.9244, 0.2577, 0.7158], ["O", 0.6778, 0.8267, 0.9627], ["O", 0.3247, 0.7437, 0.8448], ["O", 0.531, 0.998, 0.6507], ["O", 0.8625, 0.2689, 0.8329], ["Sc", 0.3407, 0.3856, 0.8703], ["O", 0.3367, 0.6763, 0.961], ["O", 0.5033, 0.5169, 0.962], ["O", 0.6873, 0.8315, 0.6508]]}, "definitions": "The barrier for holes is the channel's valence edge less the insulator's, and that for electrons is the insulator's conduction edge less the channel's. By our own rule, the glass's valence edge passes over one filled level for every 20 anions, which in oxides usually puts it 0.2 to 0.7 eV under the highest, and with nitrogen can put it further. Its conduction edge passes over up to as many empty levels that are spread over fewer than ten atoms.", "run_times": ["r²SCAN and HSE06 on the channel's crystal (8 atoms): 8 s on 16 vCPUs (Intel Xeon).", "melt, quench and vibrations of the glass with PET-MAD, 6 runs (100 atoms): 2,386 to 2,491 s each on 4 vCPUs (AMD EPYC).", "r²SCAN relaxation of the glass in the DFT code, 6 runs (100 atoms): 140 to 402 s each on 16 vCPUs (AMD EPYC, Intel Xeon).", "levels of the glass in the DFT code, once with HSE06 and twice with dielectric-dependent PBE0, 6 runs (100 atoms): 221 to 456 s each on 16 vCPUs (AMD EPYC, Intel Xeon).", "melt and quench of the insulator on the channel with PET-MAD, 10 runs (280 atoms): 610 to 1,450 s each on 16 vCPUs (AMD EPYC, Intel Xeon).", "r²SCAN relaxation of the stack in the DFT code, 10 runs (376 atoms): 204 to 791 s each on 16 vCPUs (AMD EPYC, Intel Xeon)."]}